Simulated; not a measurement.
{"formula": "Cu2Cr3TiSe8", "space_group": "R-3m", "property": "magnetic moments under pressure", "method": {"name": "r²SCAN, from cells of slightly less and more volume with the shape and atoms relaxed, at 0 K", "program": "dft", "known_error": "In our tests of r²SCAN on three strongly magnetic metals, the net moment's fall with pressure was within 12% of the measured one in two of them, but three times too small in YFe₂, and in 29 crystals whose d ln m/d ln V was 1 or more, another meta-GGA found no magnetic order in half, and typically differed by a factor of two in the rest."}, "notes": ["The remaining notes are on the crystal's structure and ground state.", "Without a U, r²SCAN can turn an insulating sulfide or selenide with moments into a metal, as r²SCAN did GaV₄S₈ in our tests, though most such metals had no gap in HSE06 either.", "r²SCAN can give a metal moments that are too large, or that the real one lacks, and can choose the wrong order."], "caution": "The crystal's structure or ground state is in some doubt; see the notes after the results.", "structure": {"cell": {"a": 7.433, "c": 17.768}, "sites": [["Cu", "6c", 0, 0, 0.3753], ["Cr", "9d", 0.5, 0, 0.5], ["Ti", "3a", 0, 0, 0], ["Se", "6c", 0, 0, 0.2422], ["Se", "18h", 0.1591, 0.8409, 0.0862]], "relaxed_in": "r²SCAN", "starting_structure": "a calculated one from the Materials Project"}, "values": {"log_moment_slope_with_log_volume": 0.54, "hydrostatic_bulk_modulus_GPa": 79.9}, "ground_state": {"method": "r²SCAN", "program": "dft", "energy_above_hull_meV_per_atom": 2, "magnetic_order": "ferromagnetic", "kind_of_order_is_decided_in_this_method": false}, "notes_on_the_results": {"notes": ["With 2% less and more volume (steps of 0.02 in ln V), and the shape and atoms relaxed, in the same magnetic order, the pressure changes by +1.67 and −1.52 GPa, which is a bulk modulus of 79.9 GPa. Each 1% of volume changes a by 0.31% and c by 0.38%.", "The integral of the spin density's size, which is 0.80 μB per atom, changes by −1.07% when squeezed and by +1.09% when stretched, so d ln m/d ln V is 0.54. The net moment changes by −0.016 and +0.012 μB per formula unit.", "The remaining notes are on the crystal's structure and ground state.", "The magnetic order is undecided, since the lowest states are too close to rank with confidence."]}, "run_times": {"this_property": ["r²SCAN relaxation in a fixed cell, 5 runs (14 atoms, 7×7×7 k-mesh, spin-polarised): from 18 s (1 step) to 73 s (4 steps) on 16 vCPUs, summing to 2.8 min."]}}